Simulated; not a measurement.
{"title": "GaCl(g) + NH₂* → NH(GaHCl)*, at a surface Al atom on otherwise H-covered AlN(0001)", "sort": "insertion in a surface bond", "process": "epitaxy on AlN from the vapour, or its doping, pretreatment or contamination", "equation": "GaCl(g) + NH₂* → NH(GaHCl)*", "surface": "H-covered AlN(0001): the face that ends in Al. Three top atoms in four bear H, except at the reacting site. The site is two neighbouring top atoms (Al and Al), of which the first bears NH₂ and the second H. The step takes place at the first of those two atoms. In the equation, * marks a group on the surface.", "molecules": ["gallium monochloride"], "series": [{"series": "insertion in a surface bond, as the reaction changes (crystal: AlN; face: (0001); cover of the other sites: H; other atom's group: H; at a surface Al atom, with one top atom in four uncovered)", "what_changes": "the reaction", "here": "GaCl(g) + NH₂* → NH(GaHCl)*"}, {"series": "insertion in a surface bond, as the crystal changes (reaction: GaCl(g) + NH₂* → NH(GaHCl)*; face: (0001); cover of the other sites: H; other atom's group: H)", "what_changes": "the crystal", "here": "AlN, at a surface Al atom, with one top atom in four uncovered"}], "method": {"slab": "The slab has 8 atomic layers, and was built at the bulk's r²SCAN+rVV10 lattice constants. Its lowest two layers are held, as is the underside's ending of H on three dangling bonds in four and BF₃ on the fourth. The top's reconstruction and cover were chosen, and weren't tested against others. For this record DFT relaxed all but the 45 held atoms of the slab's 128 (Al₄₈B₃N₄₉H₁₉F₉), in a periodic cell of 10.75 by 10.75 Å at 120° (1.00 nm²) that is 27.5 Å high.", "dft": "Plane-wave PAW DFT in our DFT code, with a cutoff of 570 eV (around which the plane waves fade out), a 2×2 mesh of k-points shifted from Γ by 0.5 and 0.5 of a step, Gaussian smearing of 0.02 eV and a dipole correction. Each gas is one molecule in a box, at the same cutoff. Structures were converged on r²SCAN+rVV10's own forces, to 0.03 eV/Å unless a doubt says otherwise, by our optimiser, in which a learned potential only chooses the next point. Each energy is then a single point with a search for lower electronic states, magnetic ones included. The values in HSE06-D3(BJ), rev-vdW-DF2, RPBE and ωB97M-V are such single points on r²SCAN+rVV10's structures, and not those methods' own minima or saddles. RPBE has no dispersion term, so can put a state that dispersion binds, as it does a large adsorbed molecule, far too high.", "search": "Paths were searched with the potential PET-MAD (PET-MAD-S 1.6, learned from r²SCAN without spin), with D3(BJ) added. From 2 choices of reacting atoms it relaxed 141 poses with the bonds half made, tried to climb from 25 of them to saddles, and drove the bonds from 26 other starts, and found 13 paths, repeats included. 3 of the lowest paths were then tried in DFT. The record gives one that runs downhill from the gas if there is one, and otherwise the lowest, preferring those without side reactions. Each saddle has a negative curvature in DFT, and was followed down on both sides. A lower path, or another reaction altogether, may exist. Any barrier between the gas and the path's start wasn't searched for in DFT.", "zero_point_terms": "They are harmonic, from the vibrations of 7 atoms at and around the reacting bonds, with all the others held. Each is for r²SCAN+rVV10's own states, and needn't suit a method whose value is between others.", "warnings": "The optimiser's points go through the program's interface for dynamics, which can warn of a trajectory's energy whenever the search jumps to an unrelated structure. A real change of electronic state at a given structure shows against its single point, and is then listed as a doubt."}, "known_errors": ["This sort of step hasn't been checked against measurements. Where 17 of our saddles' energies from the gas were set against experiments, mostly for small molecules on silicon and metals, r²SCAN+rVV10 was off by 0.38 eV on average (70% of their mean size), and too low in 16. On the same structures the error was 0.30 eV (55%) in rev-vdW-DF2, 0.28 eV (51%) in RPBE.", "In 94 random steps of this kind, a second search with two to four times the tries found a path more than 0.1 eV lower, or one with no barrier, in 6, where barriers averaged 1.0 eV. Six slower ones hadn't ended, and neither search can find a mechanism that wasn't among its routes.", "On our structures, mostly of non-metals, VASP's single points repeated 133 of r²SCAN+rVV10's barriers to 0.008 eV on average (1% of their mean size), and 159 reaction energies to 0.012 eV (1%). A finer k-mesh moved such values by under 0.01 eV on average (under 1%), and by 0.17 eV at most.", "Energies are electronic ones, extrapolated to no smearing, with no zero-point, thermal or entropy terms and no spin–orbit coupling. They hold for this slab and coverage, and the slab's size wasn't varied for this case."], "doubts": ["Some of these results are doubtful; see the notes after them."], "reacting_bonds": {"site_and_mechanism": "the Ga atom enters the N–H bond", "bonds_to_form": ["Ga129–N126", "Ga129–H128"], "bonds_to_break": ["N126–H128"]}, "outcome": "One saddle was found on the path.", "values": [{"quantity": "barrier", "definition": "The energy of the saddle less that of the path's start.", "eV": {"r²SCAN+rVV10": 2.4, "HSE06-D3(BJ)": 2.67, "rev-vdW-DF2": 2.48, "RPBE": 2.51, "ωB97M-V": 2.84}, "agreement": "The slab's 4 methods with dispersion span 0.44 eV, or 18% of r²SCAN+rVV10's value.", "zero_point_term_to_add_eV": {"r²SCAN+rVV10": -0.19}}, {"quantity": "saddle's energy from the gas", "definition": "The energy of the saddle less that of the reactants apart. It's negative where the saddle lies below the gas's level.", "eV": {"r²SCAN+rVV10": 0.09, "HSE06-D3(BJ)": 0.22, "rev-vdW-DF2": 0.42, "RPBE": 1.17, "ωB97M-V": 0.67}, "agreement": "The slab's 4 methods with dispersion agree on the sign, and span 0.58 eV. RPBE, without dispersion, has the same sign as r²SCAN+rVV10.", "zero_point_term_to_add_eV": {"r²SCAN+rVV10": -0.16}}, {"quantity": "reverse barrier, with further reactions", "definition": "The energy of the saddle less that of the path's end. It isn't that of the equation as written, since other bonds have changed too (in the path's end, Al5–Cl130, H120–Ga129 and H125–Ga129 formed, and Ga129–Cl130 parted).", "eV": {"r²SCAN+rVV10": 2.0, "HSE06-D3(BJ)": 2.12, "rev-vdW-DF2": 1.76, "RPBE": 1.82, "ωB97M-V": 2.33}, "agreement": "The slab's 4 methods with dispersion span 0.57 eV, or 29% of r²SCAN+rVV10's value.", "zero_point_term_to_add_eV": {"r²SCAN+rVV10": -0.07}}, {"quantity": "adsorption energy", "definition": "The energy of the path's start less that of the reactants apart. It's negative where the gas binds, before it reacts. Only places near the reacting sites were searched.", "eV": {"r²SCAN+rVV10": -2.31, "HSE06-D3(BJ)": -2.46, "rev-vdW-DF2": -2.06, "RPBE": -1.34, "ωB97M-V": -2.17}, "agreement": "The slab's 4 methods with dispersion agree on the sign, and span 0.40 eV, or 17% of r²SCAN+rVV10's value. RPBE, without dispersion, has the same sign as r²SCAN+rVV10.", "zero_point_term_to_add_eV": {"r²SCAN+rVV10": 0.03}}, {"quantity": "reaction energy, with further reactions", "definition": "The energy of the path's end less that of the reactants apart. It's negative where the step releases energy. The product is the minimum in which this path ends, and may not be the lowest. It isn't that of the equation as written, since other bonds have changed too (in the path's end, Al5–Cl130, H120–Ga129 and H125–Ga129 formed, and Ga129–Cl130 parted).", "eV": {"r²SCAN+rVV10": -1.91, "HSE06-D3(BJ)": -1.9, "rev-vdW-DF2": -1.34, "RPBE": -0.65, "ωB97M-V": -1.65}, "agreement": "The slab's 4 methods with dispersion agree on the sign, and span 0.57 eV, or 30% of r²SCAN+rVV10's value. RPBE, without dispersion, has the same sign as r²SCAN+rVV10.", "zero_point_term_to_add_eV": {"r²SCAN+rVV10": -0.09}}], "rate_constants": {"about": "log₁₀ of rates in s⁻¹ over one saddle at one site, by harmonic transition-state theory. Each takes its method's energies, and r²SCAN+rVV10's quantum vibrations of the atoms that the zero-point terms cover, with those under 50 cm⁻¹ raised to that. The spread is that of the methods with dispersion. It isn't the whole error, since tunnelling, other paths, anharmonic motion and the other atoms' entropy are left out. None is given where a barrier is too low for the theory, or from a molecule that the method binds by under 3kT. They haven't been checked against measurements, and aren't rates of growth or etching.", "tables": [{"of": "From the gas over the saddle. It's for a free site and an ideal gas at 1 Torr, and holds while adsorbed molecules mostly desorb again. None is given where they would mostly fill the site.", "rates": [{"celsius": 1100, "log10_per_second": {"r²SCAN+rVV10": 1.8, "HSE06-D3(BJ)": 1.4, "rev-vdW-DF2": 0.6, "RPBE": -2.1, "ωB97M-V": -0.3}, "spread_in_decades": 2.1}, {"celsius": 1350, "log10_per_second": {"r²SCAN+rVV10": 1.9, "HSE06-D3(BJ)": 1.5, "rev-vdW-DF2": 0.9, "RPBE": -1.4, "ωB97M-V": 0.1}, "spread_in_decades": 1.8}, {"celsius": 1600, "log10_per_second": {"r²SCAN+rVV10": 2.0, "HSE06-D3(BJ)": 1.7, "rev-vdW-DF2": 1.1, "RPBE": -0.9, "ωB97M-V": 0.5}, "spread_in_decades": 1.5}]}, {"of": "From the path's start over the saddle. The molecule can desorb instead, so this doesn't rank gases by how readily they react.", "rates": [{"celsius": 1100, "log10_per_second": {"r²SCAN+rVV10": 4.6, "HSE06-D3(BJ)": 3.7, "rev-vdW-DF2": 4.4, "RPBE": 4.3, "ωB97M-V": 3.0}, "spread_in_decades": 1.6}, {"celsius": 1350, "log10_per_second": {"r²SCAN+rVV10": 6.0, "HSE06-D3(BJ)": 5.1, "rev-vdW-DF2": 5.7, "RPBE": 5.6, "ωB97M-V": 4.6}, "spread_in_decades": 1.4}, {"celsius": 1600, "log10_per_second": {"r²SCAN+rVV10": 6.9, "HSE06-D3(BJ)": 6.2, "rev-vdW-DF2": 6.7, "RPBE": 6.6, "ωB97M-V": 5.7}, "spread_in_decades": 1.2}]}]}, "states": {"about": "All of these are r²SCAN+rVV10's, unless a key names another method. An atom's number is its place in the cell, and a bonded neighbour is any atom within about 1.3 times the sum of the covalent radii, which at a saddle can be a mere contact. Energies count from the surface before the step, with any arriving gas far away. An imaginary wavenumber is from DFT's curvature along a direction that the optimiser's model gave, so its size is a lower limit. Stiff vibrations are the harmonic ones above 1300 cm⁻¹, of the atoms around the reacting bonds alone. A slab's gap and edges are those of the whole thin slab at its k-points, surface states and underside included, so they aren't the material's own. Those points omit Γ, so they can overstate even the slab's gap, and serve only to compare states. Where a molecule has no bound empty level, its LUMO is a state of its box. The dipole is the whole cell's, and is positive where its positive end is on top.", "in_order": [{"state": "the surface before the step", "is": "a minimum", "lengths_Å": {"N126–H128": 1.02}, "stiff_vibrations_per_cm": [1553, 3384, 3486], "bonded_neighbours_Å": {"N126": "H128 1.02, H127 1.02, Al6 2.00, Al10 2.02", "H128": "N126 1.02"}, "bader_charges_e": {"N126": -1.65, "H128": 0.41}, "gap_eV": {"r²SCAN+rVV10": 4.24, "HSE06-D3(BJ)": 5.02}, "band_edges_from_the_vacuum_eV": {"r²SCAN+rVV10": {"highest_filled": -7.56, "lowest_empty": -3.32}, "HSE06-D3(BJ)": {"highest_filled": -8.07, "lowest_empty": -3.04}}, "dipole_e_Å": 0.08}, {"state": "the arriving gas", "is": "a molecule of GaCl", "bonded_neighbours_Å": {"Ga129": "Cl130 2.20"}, "bader_charges_e": {"Ga129": 0.65}, "homo_lumo_gap_eV": {"r²SCAN+rVV10": 4.64, "HSE06-D3(BJ)": 5.15}}, {"state": "the path's start", "is": "a minimum", "energy_eV": -2.31, "lengths_Å": {"Ga129–N126": 3.65, "Ga129–H128": 2.84, "N126–H128": 1.02}, "stiff_vibrations_per_cm": [1557, 3336, 3509], "bonded_neighbours_Å": {"N126": "H128 1.02, H127 1.03, Al6 2.02, Al10 2.02", "H128": "N126 1.02", "Ga129": "H120 1.96, H125 1.99, Cl130 2.54"}, "bader_charges_e": {"N126": -1.64, "H128": 0.38, "Ga129": 0.64, "sum over the atoms from the gas": -0.15}, "gap_eV": {"r²SCAN+rVV10": 3.73, "HSE06-D3(BJ)": 4.3}, "dipole_e_Å": 0.35, "other_bonds_since_the_reactants": "Al5–Cl130, H120–Ga129 and H125–Ga129 formed"}, {"state": "the saddle", "is": "a saddle", "energy_eV": 0.09, "lengths_Å": {"Ga129–N126": 2.93, "Ga129–H128": 1.59, "N126–H128": 1.86}, "angles_deg": {"H128–N126–Ga129": 29, "N126–H128–Ga129": 116}, "imaginary_wavenumber_per_cm": 907, "stiff_vibrations_per_cm": [1789, 3469], "bonded_neighbours_Å": {"N126": "H127 1.02, Al6 1.91, Al10 2.02", "H128": "Ga129 1.59", "Ga129": "H128 1.59, H120 1.65, H125 1.74, Cl130 2.45"}, "bader_charges_e": {"N126": -1.76, "H128": -0.07, "Ga129": 1.05, "sum over the atoms from the gas": 0.32}, "gap_eV": {"r²SCAN+rVV10": 2.88, "HSE06-D3(BJ)": 3.48}, "dipole_e_Å": 0.34, "other_bonds_since_the_reactants": "Al5–Cl130, H120–Ga129 and H125–Ga129 formed"}, {"state": "the path's end", "is": "a minimum", "energy_eV": -1.91, "lengths_Å": {"Ga129–N126": 1.91, "Ga129–H128": 1.52, "N126–H128": 3.1}, "stiff_vibrations_per_cm": [2095, 3428], "bonded_neighbours_Å": {"N126": "H127 1.02, Al6 1.91, Al10 2.21, Ga129 1.91", "H128": "Ga129 1.52", "Ga129": "H128 1.52, H120 1.64, H125 1.83, N126 1.91"}, "bader_charges_e": {"N126": -1.8, "H128": -0.28, "Ga129": 1.35, "sum over the atoms from the gas": 0.52}, "gap_eV": {"r²SCAN+rVV10": 3.98, "HSE06-D3(BJ)": 4.76}, "dipole_e_Å": 0.17, "other_bonds_since_the_reactants": "Al5–Cl130, H120–Ga129 and H125–Ga129 formed, and Ga129–Cl130 parted"}]}, "structures": {"about": "Positions in Å of the reacting groups and the atoms that hold them, with the vacuum along +z. The slab is periodic in its plane, so two bonded atoms may be printed a cell apart. The minima and saddles are r²SCAN+rVV10's.", "the path's start": "Al5 -1.80 3.09 16.04; Al6 3.57 3.29 16.04; Al10 3.57 6.04 16.05; H120 0.74 4.43 17.70; H125 0.96 1.77 17.73; N126 3.42 4.66 17.52; H127 4.33 4.66 18.00; H128 2.71 4.69 18.25; Ga129 0.53 3.11 19.13; Cl130 -1.85 3.07 18.25", "the saddle": "Al5 -1.79 3.10 16.05; Al6 3.57 3.30 16.09; Al10 3.55 5.98 16.14; H120 0.51 4.63 17.57; H125 0.97 1.89 17.69; N126 3.22 4.54 17.51; H127 3.94 4.57 18.22; H128 2.20 3.94 18.95; Ga129 0.76 3.36 18.60; Cl130 -1.66 3.06 18.33", "the path's end": "Al5 -1.80 3.09 16.11; Al6 3.58 3.26 16.00; Al10 3.56 5.99 16.08; H120 0.58 4.55 17.62; H125 1.30 2.08 17.73; N126 3.25 4.35 17.53; H127 4.06 4.40 18.15; H128 1.49 3.55 19.96; Ga129 1.71 3.70 18.46; Cl130 -1.78 3.09 18.24"}, "notes_on_the_results": {"doubts": ["As relaxed, the surface differs from the surface as it was built and described: it has gained 1 Al–N bond.", "Off the path, the search met a minimum at -2.59 eV in r²SCAN+rVV10, in which bonds have already changed (Al1–Cl130, H122–Ga129 and H124–Ga129 formed, and Ga129–Cl130 parted). So there may be an easier way, and no value counts from it.", "By the path's end, Al5–Cl130, H120–Ga129 and H125–Ga129 formed, and Ga129–Cl130 parted too. The equation doesn't show that, and the energies include it."]}, "run_times": ["relaxations with the learned potential PET-MAD and D3(BJ) (128 atoms): 161 s on 8 vCPUs (AMD EPYC).", "search for the step's paths with the learned potential PET-MAD and D3(BJ) (130 atoms): 10,726 s on 16 vCPUs (AMD EPYC).", "r²SCAN+rVV10 relaxation in our DFT code, with the learned potential PET-MAD choosing the steps, 4 runs (128 to 130 atoms): 67 to 505 s each on 16 vCPUs (AMD EPYC, Intel Xeon).", "r²SCAN+rVV10 single point in our DFT code, with a search for lower electronic states, 7 runs (128 to 130 atoms): 111 to 727 s each on 16 vCPUs (AMD EPYC, Intel Xeon, Intel Xeon 6975P-C).", "r²SCAN+rVV10 relaxation of a molecule in our DFT code, with the learned potential PET-MAD choosing the steps (2 atoms): 22 s on 8 vCPUs (AMD EPYC).", "r²SCAN+rVV10 single point of a molecule in our DFT code, with a search for lower electronic states (2 atoms): 35 s on 8 vCPUs (AMD EPYC).", "r²SCAN+rVV10 search for saddles and their ends in our DFT code, with the learned potential PET-MAD choosing the steps (130 atoms): 1,746 s on 16 vCPUs (Intel Xeon).", "rev-vdW-DF2 single point of a molecule in our DFT code, with a search for lower electronic states (2 atoms): 21 s on 8 vCPUs (AMD EPYC).", "RPBE single point of a molecule in our DFT code, with a search for lower electronic states (2 atoms): 11 s on 8 vCPUs (AMD EPYC).", "HSE06-D3(BJ) single point of a molecule in our DFT code, with a search for lower electronic states (2 atoms): 19 s on 8 vCPUs (AMD EPYC).", "ωB97M-V single point of a molecule in our DFT code, with a search for lower electronic states (2 atoms): 43 s on 8 vCPUs (AMD EPYC).", "rev-vdW-DF2 single point in our DFT code, with a search for lower electronic states, 2 runs (128 to 130 atoms): 63 to 96 s each on 16 vCPUs (AMD EPYC, Intel Xeon 6975P-C).", "RPBE single point in our DFT code, with a search for lower electronic states, 2 runs (128 to 130 atoms): 90 to 119 s each on 16 vCPUs (Intel Xeon, Intel Xeon Platinum 8488C).", "HSE06-D3(BJ) single point in our DFT code, with a search for lower electronic states (128 atoms): 388 s on 16 vCPUs (AMD EPYC).", "ωB97M-V single point in our DFT code, with a search for lower electronic states (128 atoms): 3,047 s on 16 vCPUs (Intel Xeon).", "rev-vdW-DF2 single points on 3 structures in our DFT code, with a search for lower electronic states (130 atoms): 375 s on 16 vCPUs (AMD EPYC 9755).", "RPBE single points on 3 structures in our DFT code, with a search for lower electronic states (130 atoms): 303 s on 16 vCPUs (AMD EPYC 9755).", "HSE06-D3(BJ) single points on 3 structures in our DFT code, with a search for lower electronic states (130 atoms): 68 s on one H100.", "ωB97M-V single points on 3 structures in our DFT code, with a search for lower electronic states (130 atoms): 150 s on one H100.", "r²SCAN+rVV10 force constants by finite differences in our DFT code, 5 runs (128 to 130 atoms): 318 to 970 s each on 16 vCPUs (AMD EPYC, Intel Xeon, Intel Xeon Platinum 8488C).", "r²SCAN+rVV10 force constants by finite differences in our DFT code (2 atoms): 49 s on 8 vCPUs (Intel Xeon).", "HSE06-D3(BJ) single point in our DFT code, with a search for lower electronic states (130 atoms): 21 s on one H100.", "ωB97M-V single point in our DFT code, with a search for lower electronic states (130 atoms): 59 s on one H100."]}